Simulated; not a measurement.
{"formula": "Ru7B3", "space_group": "P6_3mc", "property": "barrier to an atom's migration", "of": {"atom": "Ru", "mechanism": "interstitial", "path": "the easiest that leads in all three directions"}, "method": {"name": "r²SCAN in a supercell, on paths from nudged elastic bands in the learned potential PET-MAD", "program": "The DFT code, with UPET 0.3.1 and ASE 3.30 for the paths", "known_error": ""}, "notes": ["The barrier is the least energy, above the lowest form of one isolated interstitial, at which the hops that were found join into one network in three directions. The energy to make the interstitial, its binding to other defects, and zero-point motion are left out.", "The supercell has 60 atoms and repeats every 8.8 Å, with the crystal's lattice held. The interstitial is neutral, since the crystal is a metal.", "The potential's own figures and the hops' lengths come from structures that the learned potential PET-MAD relaxed and DFT didn't. The potential was trained on r²SCAN.", "An element's sites are numbered in the order in which the structure lists them.", "The search follows a limited number of forms and hops, and can miss a lower path.", "Fixed settings of the search for hops, unless a run says otherwise: BFGS relaxes the defect's forms to 0.015 eV/Å or for 150 steps, whichever comes first. Each hop is first relaxed halfway along, in up to 5 of the roomiest ways past the atoms in between. Only hops that may bear on a barrier, and a few more, get a band, by one of those ways. Another way gets one only if its middle lies below that band's top, so a lower way can be missed. A band starts with 5 to 9 images between its ends, and has springs of 1 eV/Å² and the improved tangent. FIRE moves it to 0.3 eV/Å or for 25 steps, and then, with its top image climbing and looser limits for the others, to 0.04 eV/Å or for 80 steps. A band that passes a resting place is split there. A top image that hasn't settled is then moved on its own, by BFGS. A hop is given up if its ends relax to other places, if over 0.12 eV/Å is left on its top image, or if an atom jumps over 2.2 Å between images. In a larger cell BFGS relaxes each form and saddle to 0.01 eV/Å or for 110 steps, with a saddle kept from moving along its unstable mode, or along its band if none is found. It counts as lost there if its fastest atom's distance to one of its 4 nearest neighbours changes by over 0.3 Å. Any band still running 120 minutes into the search is stopped, and so is any relaxation at 180 minutes.", "Fixed settings of the denser bands in PET-MAD: up to 12 hops that still have no saddle, and may decide the easiest path or the barrier that was asked for, get such bands from two starts, and keep the lower. Those have 7 to 35 images between their ends, whatever number the run has set, and springs of 5 eV/Å². FIRE moves them whole for up to 250 steps, and only then do their top images climb, by BFGS. They are given up 220 minutes into the search, and in this potential the search's other two limits on time are 180 minutes longer than usual.", "Fixed settings of DFT's correction of a hop: it takes up to 10 quasi-Newton steps, which start from the potential's force constants and move no atom over 0.2 Å. They end once the next is predicted to change the energy by under 0.02 eV, or 0.06 after the last that is allowed, and that change is added. A saddle whose first forces reach 0.15 eV/Å (rms) is also tested by a step off it, if any step is left."], "caution": "Some of these results are doubtful; see the notes after them.", "values": {"barrier_in_all_three_directions_eV": 1.49, "hops_calculated_in_DFT": [{"between": "form B and form B", "atoms_move_by_Å": [2.15, 2.15, 1.18, 1.18], "saddle_above_the_lowest_form_eV": 1.49}], "energy_above_the_lowest_form_eV": {"form B": 0.0, "form A": 0.43}, "neighbours_of_the_atom_that_moves_farthest": {"at_the_limiting_saddle": "1 B at 2.03 Å and 4 Ru at 2.25 to 2.59 Å", "nearest_other_atom_there": "B at 2.46 Å", "nearest_B_there_had_they_not_moved": "1.23 Å"}, "by_the_learned_potential_alone": {"barrier_in_all_three_directions_without_size_correction_eV": 1.32, "energies_along_the_limiting_hop_without_size_correction_eV": [0.1, 0.42, 0.95, 1.32, 0.88, 0.34, 0.11], "limiting_hop_bows_by_Å": 0.2}}, "structure": {"cell": {"a": 7.46, "c": 4.703}, "sites": [["Ru", "2b", "1/3", "2/3", 0], ["Ru", "6c", 0.1214, 0.8786, 0.1712], ["Ru", "6c", 0.457, 0.543, 0.4977], ["B", "6c", 0.1897, 0.8103, 0.7607]], "relaxed_in": "r²SCAN", "starting_structure": "a measured one from the Crystallography Open Database"}, "ground_state": {"method": "r²SCAN", "program": "dft", "energy_above_hull_meV_per_atom": 72, "magnetic_order": "none"}, "notes_on_the_results": {"notes": ["As the potential relaxes it in this supercell, without DFT, the interstitial can rest in several forms. Form A is at (0.00, 0.00, 0.07), with 6 Ru at 2.27 to 2.59 Å and 6 B at 2.53 to 2.77 Å. Form B, which is 0.10 eV higher, is a pair of Ru atoms 2.21 Å apart, in place of one on a site of Ru2 (1 atom of B has moved 1.0 Å). Form C, which is 0.56 eV higher, is a pair of Ru atoms 2.20 Å apart, in place of one on a site of Ru2.", "The potential's figures are counted from its own lowest form, which it puts 0.10 eV below the one that is lowest in r²SCAN.", "The path also needs 2 other kinds of hop, with lower saddles, which this calculation left to the potential.", "The barrier isn't corrected for the strain between the defect and its periodic copies, which is often worth 0.1 eV. The potential's correction, from a cell of 240 atoms (14.1 Å), wasn't applied, since the potential misses r²SCAN's energy for a form or saddle here by over 0.2 eV. With the larger cell's energies, the potential's own barrier would go from 1.32 to 1.15 eV. No elastic band was run there, and its forms and saddles were only relaxed again, so one of them may have turned into another.", "On the potential's interstitial and saddle, r²SCAN found forces of 0.28 eV/Å (rms). Relaxing them in r²SCAN moved atoms by up to 0.21 Å. That took 2 steps for the interstitial and 2 steps for the saddle.", "Of 40 candidate hops, the potential has a finished band for 17. The search dropped 8 of the 40 beforehand, for lying over about 5 eV halfway or for sliding to another resting place. With no correction for the cell's size, it has the limiting hop's top at 1.32 eV. The lowest hops that this calculation left to the potential are one from form B to form A, in which 2 atoms move together, by 1.73 and 1.03 Å, with its top at 0.50 eV; one from form B to form B, in which 3 atoms move together, by 1.62, 1.03 and 1.03 Å, at 0.51 eV; one from form B to form A, in which 2 atoms move together, by 1.29 and 1.03 Å, at 0.53 eV. Those with no finished band include one from form C to form C, in which 2 atoms move, by 0.78 and 0.78 Å, whose roughly relaxed middle lies at 0.61 eV.", "No barrier is given for the easiest path, since DFT didn't settle the saddle in 10 steps from the learned potential's structure.", "In the supercell the potential has 0.50 eV for the saddle that limits its own easiest path, and on the same structures, with no atom moved, a second potential, PET-OMat, has 0.31 eV."]}, "run_times": {"this_property": ["The learned potential PET-MAD, relaxations and nudged elastic bands for an interstitial's hops, then single points of the smaller cell in PET-OMat (61 atoms, at least 17 paths, minima and saddles relaxed again with 241 atoms): 3.2 h on 16 vCPUs (Intel Xeon).", "The learned potential PET-MAD, finite-difference Hessian to precondition DFT's steps, 3 runs (61 atoms): 77 to 81 s each on 4 vCPUs (AMD EPYC), summing to 4.0 min.", "r²SCAN single point, 10 runs (61 atoms, 108 k-points): 39 s to 2.6 min each on 16 vCPUs (AMD EPYC), summing to 18 min.", "Together these used 56 vCPU-hours."]}}